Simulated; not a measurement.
{"material": "amorphous Hf₀.₉Mg₀.₁O₁.₉ on Ge", "family": "amorphous insulators on silicon, germanium and other cubic channels", "design": {"channel": "Ge", "host": "Hf", "guest": "Mg", "share": 0.1, "nitrogen": 0}, "what": "one periodic stack of amorphous Hf₀.₉Mg₀.₁O₁.₉ and Ge(001), with two interfaces", "formula": "Hf38Mg4Ge88O96", "method": "A stack is periodic, with two abrupt interfaces on Ge(001), and has no native oxide, interlayer, hydrogen or fixed charge. The insulator has just enough extra anions to take the electrons of the faces' cut bonds. The insulator was melted and quenched between the faces by the learned potential PET-MAD, with every mass set to 25 u, under restraints that keep the channel whole, its back bonds free of anions, the anions apart and the film unpolarised. Then r²SCAN relaxed it for up to about eight steps at one k-point, with the channel's inner planes held, and lined up the two sides by the potentials at their atoms. The insulator's edges are medians over 6 cells of the glass alone, which PET-MAD quenched and r²SCAN relaxed. They are from PBE0 with 1/ε∞ of exact exchange, in one snapshot of PET-MAD's zero-point and 300 K vibrations. The channel's edges are HSE06's at r²SCAN's lattice, with the valence edge raised as spin–orbit coupling raises r²SCAN's. The code is our DFT code, but for the channel's lattice and spin–orbit shift and the glass's ε∞, which are VASP's.", "check_against_measurements": {"summary": "This method failed its check, against internal photoemission from one group on 12 channels and photoemission from seven groups on silicon. Between channels, a change in the insulator's conduction edge over the channel's valence edge was 0.68 eV off (root mean square), where 0.5 was allowed and predicting no change gives 0.70. A change of insulator was 0.69 eV off for electrons, against 0.64, and 0.87 for holes, against 0.92. Without silica, both were about twice as far off as predicting no change. Against internal photoemission, the conduction edges of insulators other than silica lay 0.5 eV too low on silicon, on average, and 0.5 eV too high on germanium. Barriers for holes were 0.7 eV too high on average, and Al₂O₃'s and HfO₂'s on silicon 0.9 to 2.3 eV too high. Nine of the alloy channels weren't compared, SiGe among them. The channel's gap, which the barrier for electrons subtracts, is unchecked, as are the density, the permittivity and the bonds.", "properties": {}}, "caveats": ["The potential feels no long-range field, and it sets where the ions near the interface end up, and so the interface's dipole. Melting eight pairs again in r²SCAN moved their mean barriers by up to 0.7 eV, and the standard errors leave that out.", "A stack has a gap if r²SCAN gives it over 0.3 eV at its one k-point. The others are averaged in, and the mean is unsound if they are the majority.", "By our own rule, a cell is partly crystallised if its cations' strongest Bragg peak is over half a perfect crystal's. Glassy ones have 0.15 to 0.4 of it, and some lie between.", "The hybrid's gaps of these glasses can miss those of real films by about 2 eV either way. Silica's is 9.9 eV against a measured 8.9 (Afanas'ev and Stesmans, 2000)."], "against_photoemission": "This very pair wasn't compared. In the check's HfO₂ on Ge, the insulator's conduction edge over the channel's valence edge is 0.52 eV above one group's measured value, and the barrier for holes is within 0.1 eV of what follows from that group's gap of the insulator. This design may miss by another amount.", "this_stack": {"electron_barrier_ev": 2.827, "hole_barrier_ev": 2.547, "r2scan_gap_at_one_k_point_ev": 0.812}, "mean_of_all_stacks": {"electron_barrier_ev": 2.635, "hole_barrier_ev": 2.74, "percent_with_a_gap": 90.0}, "partly_crystallised": false, "strongest_bragg_peak_of_the_cations": 0.224, "mean_atom_of_the_channel_faces": {"bonds_to_insulator_anions": 2.125, "bonds_to_insulator_cations": 0.0, "bonds_along_the_face": 0.0, "share_with_under_four_bonds": 0.0}, "largest_force_left_ev_angstrom": 0.126, "quench_ps": 13.8, "structure_from_learned_potential": {"lattice_angstrom": [[11.361, 0.0, 0.0], [0.0, 11.361, 0.0], [0.0, 0.0, 31.016]], "sites_fractional": [["Ge", 0.9784, 0.9846, 0.4624], ["Ge", 0.264, 0.2174, 0.4651], ["Ge", 0.9747, 0.4678, 0.463], ["Ge", 0.2729, 0.7609, 0.4566], ["Ge", 0.4787, 0.9873, 0.4437], ["Ge", 0.7597, 0.2712, 0.4511], ["Ge", 0.5394, 0.5186, 0.4724], ["Ge", 0.7485, 0.7755, 0.4659], ["Ge", 0.1291, 0.3596, 0.4209], ["Ge", 0.3658, 0.1278, 0.4035], ["Ge", 0.1232, 0.8746, 0.4157], ["Ge", 0.3865, 0.6108, 0.4182], ["Ge", 0.623, 0.3927, 0.4117], ["Ge", 0.8807, 0.1268, 0.4121], ["Ge", 0.6291, 0.8679, 0.4095], ["Ge", 0.8689, 0.6267, 0.4201], ["Ge", 0.0058, 0.2511, 0.3678], ["Ge", 0.2414, 0.9942, 0.3649], ["Ge", 0.997, 0.747, 0.3705], ["Ge", 0.2492, 0.4935, 0.3718], ["Ge", 0.5031, 0.2568, 0.3663], ["Ge", 0.7516, 0.0025, 0.3668], ["Ge", 0.4977, 0.7424, 0.3674], ["Ge", 0.7544, 0.5076, 0.3672], ["Ge", 0.125, 0.125, 0.3205], ["Ge", 0.375, 0.375, 0.3205], ["Ge", 0.125, 0.625, 0.3205], ["Ge", 0.375, 0.875, 0.3205], ["Ge", 0.625, 0.125, 0.3205], ["Ge", 0.875, 0.375, 0.3205], ["Ge", 0.625, 0.625, 0.3205], ["Ge", 0.875, 0.875, 0.3205], ["Ge", 0.0, 0.0, 0.2747], ["Ge", 0.25, 0.25, 0.2747], ["Ge", 0.0, 0.5, 0.2747], ["Ge", 0.25, 0.75, 0.2747], ["Ge", 0.5, 0.0, 0.2747], ["Ge", 0.75, 0.25, 0.2747], ["Ge", 0.5, 0.5, 0.2747], ["Ge", 0.75, 0.75, 0.2747], ["Ge", 0.125, 0.375, 0.2289], ["Ge", 0.375, 0.125, 0.2289], ["Ge", 0.125, 0.875, 0.2289], ["Ge", 0.375, 0.625, 0.2289], ["Ge", 0.625, 0.375, 0.2289], ["Ge", 0.875, 0.125, 0.2289], ["Ge", 0.625, 0.875, 0.2289], ["Ge", 0.875, 0.625, 0.2289], ["Ge", 0.0, 0.25, 0.1831], ["Ge", 0.25, 0.0, 0.1831], ["Ge", 0.0, 0.75, 0.1831], ["Ge", 0.25, 0.5, 0.1831], ["Ge", 0.5, 0.25, 0.1831], ["Ge", 0.75, 0.0, 0.1831], ["Ge", 0.5, 0.75, 0.1831], ["Ge", 0.75, 0.5, 0.1831], ["Ge", 0.125, 0.125, 0.1374], ["Ge", 0.375, 0.375, 0.1374], ["Ge", 0.125, 0.625, 0.1374], ["Ge", 0.375, 0.875, 0.1374], ["Ge", 0.625, 0.125, 0.1374], ["Ge", 0.875, 0.375, 0.1374], ["Ge", 0.625, 0.625, 0.1374], ["Ge", 0.875, 0.875, 0.1374], ["Ge", 0.9894, 0.0074, 0.0918], ["Ge", 0.2585, 0.2426, 0.0933], ["Ge", 0.002, 0.4975, 0.0901], ["Ge", 0.2448, 0.7561, 0.091], ["Ge", 0.5042, 0.9951, 0.0877], ["Ge", 0.7549, 0.2459, 0.0908], ["Ge", 0.4957, 0.5027, 0.0916], ["Ge", 0.7583, 0.7464, 0.0885], ["Ge", 0.1327, 0.364, 0.0502], ["Ge", 0.3775, 0.1248, 0.0429], ["Ge", 0.117, 0.8889, 0.0487], ["Ge", 0.365, 0.6265, 0.046], ["Ge", 0.6274, 0.3733, 0.0498], ["Ge", 0.8701, 0.1216, 0.0398], ["Ge", 0.6334, 0.8681, 0.0404], ["Ge", 0.8898, 0.6265, 0.0401], ["Ge", 0.0229, 0.2363, 0.0017], ["Ge", 0.2216, 0.0269, 0.0014], ["Ge", 0.0287, 0.7552, 0.9964], ["Ge", 0.2738, 0.4647, 0.0041], ["Ge", 0.5143, 0.247, 0.9991], ["Ge", 0.7316, 0.0091, 0.9874], ["Ge", 0.5089, 0.7288, 0.0002], ["Ge", 0.7273, 0.5164, 0.0027], ["O", 0.3873, 0.4506, 0.7011], ["Hf", 0.3396, 0.9921, 0.5294], ["O", 0.1281, 0.8654, 0.8932], ["O", 0.6812, 0.4769, 0.7988], ["O", 0.3475, 0.0745, 0.8278], ["O", 0.0737, 0.6955, 0.7415], ["O", 0.1208, 0.131, 0.9789], ["O", 0.7463, 0.0009, 0.9288], ["Hf", 0.2226, 0.7696, 0.8353], ["O", 0.4153, 0.4008, 0.9906], ["O", 0.7116, 0.8395, 0.5172], ["Hf", 0.2383, 0.0667, 0.7772], ["O", 0.1691, 0.542, 0.6769], ["O", 0.7705, 0.2514, 0.899], ["O", 0.9182, 0.5653, 0.5889], ["Hf", 0.5308, 0.427, 0.8329], ["O", 0.5428, 0.9893, 0.7677], ["Hf", 0.5231, 0.7163, 0.6706], ["O", 0.5174, 0.5482, 0.6403], ["O", 0.2199, 0.4809, 0.7562], ["O", 0.001, 0.3666, 0.7655], ["O", 0.1186, 0.1815, 0.8745], ["O", 0.5322, 0.2786, 0.9412], ["O", 0.7821, 0.4161, 0.7244], ["O", 0.9069, 0.0239, 0.8526], ["Hf", 0.6771, 0.8973, 0.7445], ["O", 0.5985, 0.6018, 0.9811], ["O", 0.4546, 0.0821, 0.6504], ["O", 0.8946, 0.563, 0.772], ["Hf", 0.5706, 0.4851, 0.5841], ["O", 0.7642, 0.7459, 0.7599], ["Hf", 0.8381, 0.3946, 0.7949], ["O", 0.3781, 0.7262, 0.6276], ["O", 0.9481, 0.7861, 0.9497], ["O", 0.1752, 0.4234, 0.8497], ["O", 0.6837, 0.1922, 0.4916], ["O", 0.0243, 0.3515, 0.5992], ["Mg", 0.7912, 0.0807, 0.5278], ["O", 0.7476, 0.9547, 0.8028], ["O", 0.0645, 0.6898, 0.829], ["O", 0.8784, 0.785, 0.8536], ["O", 0.992, 0.0749, 0.6163], ["O", 0.6391, 0.0957, 0.5627], ["O", 0.967, 0.3181, 0.9588], ["O", 0.2484, 0.2401, 0.6766], ["O", 0.8714, 0.8446, 0.6412], ["O", 0.215, 0.1013, 0.5014], ["O", 0.5581, 0.4198, 0.5185], ["O", 0.2, 0.4526, 0.9547], ["Hf", 0.8921, 0.2809, 0.7117], ["Hf", 0.3851, 0.5755, 0.7581], ["O", 0.8097, 0.2301, 0.6589], ["O", 0.57, 0.2536, 0.8445], ["Hf", 0.8231, 0.6786, 0.6309], ["O", 0.8752, 0.8699, 0.4551], ["O", 0.1931, 0.6562, 0.8923], ["Hf", 0.3206, 0.3179, 0.7355], ["O", 0.2471, 0.7067, 0.5079], ["O", 0.2952, 0.7181, 0.7817], ["Hf", 0.5049, 0.6879, 0.8778], ["Hf", 0.8733, 0.3905, 0.9144], ["O", 0.9417, 0.5963, 0.6699], ["O", 0.796, 0.0066, 0.7211], ["Hf", 0.5053, 0.1088, 0.8122], ["O", 0.432, 0.4, 0.7808], ["Hf", 0.5527, 0.9905, 0.6075], ["Hf", 0.9991, 0.7076, 0.8928], ["O", 0.3582, 0.6791, 0.7026], ["O", 0.6888, 0.6271, 0.5829], ["O", 0.2077, 0.248, 0.7777], ["O", 0.6021, 0.0349, 0.8626], ["Hf", 0.0787, 0.02, 0.8615], ["Hf", 0.8928, 0.0469, 0.783], ["O", 0.1998, 0.1636, 0.599], ["Hf", 0.0529, 0.5142, 0.628], ["O", 0.7282, 0.4389, 0.9526], ["O", 0.2731, 0.9553, 0.956], ["Hf", 0.7159, 0.2268, 0.6051], ["O", 0.619, 0.1186, 0.9781], ["O", 0.7043, 0.6565, 0.6775], ["Hf", 0.9428, 0.7399, 0.7853], ["Hf", 0.637, 0.1589, 0.9082], ["O", 0.0237, 0.3716, 0.6805], ["Hf", 0.8691, 0.0141, 0.6588], ["O", 0.6039, 0.819, 0.6153], ["O", 0.4024, 0.5957, 0.9253], ["O", 0.829, 0.2201, 0.772], ["O", 0.4882, 0.0621, 0.4938], ["O", 0.3398, 0.3964, 0.6128], ["O", 0.2199, 0.9011, 0.5634], ["Hf", 0.59, 0.747, 0.5517], ["Mg", 0.4373, 0.0134, 0.712], ["O", 0.8529, 0.3687, 0.4839], ["Hf", 0.7202, 0.5813, 0.738], ["O", 0.3661, 0.8018, 0.8734], ["O", 0.5512, 0.6258, 0.7365], ["O", 0.6409, 0.7866, 0.8734], ["Hf", 0.0821, 0.2155, 0.6447], ["O", 0.5532, 0.8754, 0.6971], ["O", 0.1763, 0.9292, 0.8154], ["O", 0.4036, 0.1613, 0.7499], ["O", 0.9611, 0.028, 0.5171], ["O", 0.6174, 0.6489, 0.4891], ["O", 0.414, 0.403, 0.8855], ["Hf", 0.2801, 0.7934, 0.9335], ["Hf", 0.3546, 0.2233, 0.6206], ["Mg", 0.2288, 0.7857, 0.7285], ["O", 0.9366, 0.5525, 0.9066], ["O", 0.4125, 0.1174, 0.5676], ["O", 0.0582, 0.1072, 0.7988], ["O", 0.2769, 0.955, 0.7297], ["O", 0.4598, 0.8786, 0.558], ["O", 0.0144, 0.4841, 0.5167], ["Hf", 0.2948, 0.7268, 0.5701], ["O", 0.3675, 0.8895, 0.4709], ["Hf", 0.0908, 0.293, 0.825], ["O", 0.737, 0.4057, 0.5905], ["Hf", 0.7525, 0.9152, 0.8668], ["O", 0.1727, 0.7162, 0.9775], ["Hf", 0.5251, 0.222, 0.5255], ["Mg", 0.09, 0.0438, 0.5633], ["Hf", 0.5252, 0.4609, 0.9357], ["O", 0.9935, 0.1321, 0.6967], ["O", 0.4573, 0.7965, 0.9533], ["O", 0.9702, 0.9009, 0.766], ["Hf", 0.897, 0.4001, 0.5565], ["Hf", 0.261, 0.4906, 0.8977], ["O", 0.842, 0.2242, 0.5612], ["O", 0.3819, 0.2821, 0.4937], ["O", 0.6045, 0.5302, 0.8844], ["O", 0.4568, 0.6247, 0.5559], ["Hf", 0.0648, 0.5206, 0.7306], ["O", 0.7097, 0.0447, 0.6336], ["O", 0.5432, 0.2922, 0.5911], ["O", 0.9255, 0.3598, 0.849], ["O", 0.1933, 0.6039, 0.5978], ["Hf", 0.3305, 0.5458, 0.649], ["O", 0.4533, 0.5985, 0.8247]]}, "structure_after_r2scan": {"lattice_angstrom": [[11.361, 0.0, 0.0], [0.0, 11.361, 0.0], [0.0, 0.0, 31.016]], "sites_fractional": [["Ge", 0.9689, 0.9799, 0.4605], ["Ge", 0.2599, 0.2225, 0.4616], ["Ge", 0.97, 0.4733, 0.4602], ["Ge", 0.2692, 0.7657, 0.454], ["Ge", 0.4758, 0.9908, 0.4411], ["Ge", 0.759, 0.2739, 0.4479], ["Ge", 0.5371, 0.5207, 0.4693], ["Ge", 0.7429, 0.7724, 0.4645], ["Ge", 0.125, 0.3638, 0.4201], ["Ge", 0.3633, 0.1303, 0.4016], ["Ge", 0.1191, 0.8771, 0.4148], ["Ge", 0.3828, 0.6146, 0.4177], ["Ge", 0.6216, 0.3941, 0.4101], ["Ge", 0.8765, 0.1251, 0.411], ["Ge", 0.6272, 0.8702, 0.4096], ["Ge", 0.8645, 0.6277, 0.4186], ["Ge", 0.0047, 0.25, 0.3671], ["Ge", 0.2403, 0.9935, 0.3638], ["Ge", 0.9954, 0.7467, 0.3692], ["Ge", 0.2489, 0.4947, 0.3704], ["Ge", 0.5029, 0.257, 0.365], ["Ge", 0.7495, 0.0011, 0.3655], ["Ge", 0.4978, 0.7428, 0.3668], ["Ge", 0.7543, 0.5071, 0.3655], ["Ge", 0.125, 0.125, 0.3205], ["Ge", 0.375, 0.375, 0.3205], ["Ge", 0.125, 0.625, 0.3205], ["Ge", 0.375, 0.875, 0.3205], ["Ge", 0.625, 0.125, 0.3205], ["Ge", 0.875, 0.375, 0.3205], ["Ge", 0.625, 0.625, 0.3205], ["Ge", 0.875, 0.875, 0.3205], ["Ge", 0.0, 0.0, 0.2747], ["Ge", 0.25, 0.25, 0.2747], ["Ge", 0.0, 0.5, 0.2747], ["Ge", 0.25, 0.75, 0.2747], ["Ge", 0.5, 0.0, 0.2747], ["Ge", 0.75, 0.25, 0.2747], ["Ge", 0.5, 0.5, 0.2747], ["Ge", 0.75, 0.75, 0.2747], ["Ge", 0.125, 0.375, 0.2289], ["Ge", 0.375, 0.125, 0.2289], ["Ge", 0.125, 0.875, 0.2289], ["Ge", 0.375, 0.625, 0.2289], ["Ge", 0.625, 0.375, 0.2289], ["Ge", 0.875, 0.125, 0.2289], ["Ge", 0.625, 0.875, 0.2289], ["Ge", 0.875, 0.625, 0.2289], ["Ge", 0.0, 0.25, 0.1831], ["Ge", 0.25, 0.0, 0.1831], ["Ge", 0.0, 0.75, 0.1831], ["Ge", 0.25, 0.5, 0.1831], ["Ge", 0.5, 0.25, 0.1831], ["Ge", 0.75, 0.0, 0.1831], ["Ge", 0.5, 0.75, 0.1831], ["Ge", 0.75, 0.5, 0.1831], ["Ge", 0.125, 0.125, 0.1374], ["Ge", 0.375, 0.375, 0.1374], ["Ge", 0.125, 0.625, 0.1374], ["Ge", 0.375, 0.875, 0.1374], ["Ge", 0.625, 0.125, 0.1374], ["Ge", 0.875, 0.375, 0.1374], ["Ge", 0.625, 0.625, 0.1374], ["Ge", 0.875, 0.875, 0.1374], ["Ge", 0.9929, 0.0064, 0.0926], ["Ge", 0.2564, 0.2447, 0.0929], ["Ge", 0.0007, 0.4986, 0.0904], ["Ge", 0.2447, 0.7561, 0.0914], ["Ge", 0.5033, 0.9973, 0.0885], ["Ge", 0.7532, 0.2473, 0.0912], ["Ge", 0.4954, 0.5031, 0.0924], ["Ge", 0.759, 0.7456, 0.0897], ["Ge", 0.1319, 0.369, 0.0492], ["Ge", 0.377, 0.1266, 0.0425], ["Ge", 0.1203, 0.8904, 0.0483], ["Ge", 0.3644, 0.6259, 0.0466], ["Ge", 0.6291, 0.3798, 0.05], ["Ge", 0.8755, 0.1248, 0.0421], ["Ge", 0.6313, 0.8647, 0.0432], ["Ge", 0.8904, 0.6286, 0.0397], ["Ge", 0.0222, 0.2406, 0.0018], ["Ge", 0.2204, 0.0312, 0.0007], ["Ge", 0.0296, 0.7585, 0.9964], ["Ge", 0.2718, 0.4708, 0.0029], ["Ge", 0.503, 0.2668, 0.0023], ["Ge", 0.738, 0.0053, 0.9958], ["Ge", 0.5073, 0.7283, 0.0026], ["Ge", 0.7259, 0.5219, 0.002], ["O", 0.3766, 0.4671, 0.6985], ["Hf", 0.3341, 0.9993, 0.5257], ["O", 0.1233, 0.8728, 0.8916], ["O", 0.6742, 0.4959, 0.7948], ["O", 0.3836, 0.0908, 0.8188], ["O", 0.0631, 0.7106, 0.7399], ["O", 0.1177, 0.134, 0.979], ["O", 0.755, 0.9948, 0.9366], ["Hf", 0.2214, 0.7854, 0.8347], ["O", 0.4128, 0.4051, 0.9882], ["O", 0.7052, 0.8392, 0.5151], ["Hf", 0.2543, 0.0844, 0.776], ["O", 0.1602, 0.556, 0.6742], ["O", 0.7691, 0.2554, 0.9029], ["O", 0.9073, 0.5785, 0.5866], ["Hf", 0.5262, 0.4309, 0.8264], ["O", 0.5565, 0.041, 0.755], ["Hf", 0.5174, 0.7279, 0.6693], ["O", 0.512, 0.5636, 0.64], ["O", 0.2074, 0.4983, 0.7538], ["O", 0.9934, 0.3789, 0.7634], ["O", 0.116, 0.1929, 0.8733], ["O", 0.5394, 0.279, 0.9447], ["O", 0.7788, 0.4303, 0.7224], ["O", 0.9006, 0.0326, 0.8534], ["Hf", 0.6745, 0.9166, 0.741], ["O", 0.5969, 0.6052, 0.9805], ["O", 0.4453, 0.0938, 0.6449], ["O", 0.8875, 0.5744, 0.7711], ["Hf", 0.549, 0.4887, 0.5836], ["O", 0.7568, 0.7628, 0.7602], ["Hf", 0.8271, 0.403, 0.7921], ["O", 0.3721, 0.7378, 0.6251], ["O", 0.9487, 0.7895, 0.95], ["O", 0.1709, 0.4323, 0.8494], ["O", 0.6807, 0.1985, 0.4886], ["O", 0.0168, 0.3682, 0.5954], ["Mg", 0.7904, 0.0944, 0.5255], ["O", 0.7223, 0.9814, 0.8055], ["O", 0.0627, 0.7065, 0.8282], ["O", 0.8719, 0.7909, 0.8557], ["O", 0.9862, 0.0865, 0.6118], ["O", 0.6377, 0.1029, 0.5595], ["O", 0.9669, 0.3229, 0.9586], ["O", 0.2369, 0.2697, 0.6676], ["O", 0.8643, 0.8599, 0.6381], ["O", 0.21, 0.1061, 0.4968], ["O", 0.5506, 0.4251, 0.5159], ["O", 0.2044, 0.4602, 0.9522], ["Hf", 0.8878, 0.2932, 0.7087], ["Hf", 0.3768, 0.5879, 0.755], ["O", 0.8059, 0.2392, 0.6559], ["O", 0.5965, 0.2703, 0.8237], ["Hf", 0.8128, 0.6936, 0.6282], ["O", 0.885, 0.8492, 0.458], ["O", 0.1947, 0.6628, 0.8909], ["Hf", 0.3041, 0.3337, 0.731], ["O", 0.2424, 0.716, 0.5056], ["O", 0.2887, 0.7306, 0.7807], ["Hf", 0.5051, 0.6896, 0.873], ["Hf", 0.8757, 0.3958, 0.9134], ["O", 0.9338, 0.615, 0.6671], ["O", 0.8033, 0.0147, 0.7197], ["Hf", 0.5512, 0.1061, 0.8142], ["O", 0.4193, 0.4124, 0.7766], ["Hf", 0.5478, 0.0012, 0.6037], ["Hf", 0.0002, 0.7147, 0.8924], ["O", 0.35, 0.6932, 0.7002], ["O", 0.6769, 0.6332, 0.5822], ["O", 0.2056, 0.2617, 0.7786], ["O", 0.6082, 0.051, 0.8734], ["Hf", 0.0763, 0.032, 0.8603], ["Hf", 0.8858, 0.0613, 0.7853], ["O", 0.1939, 0.179, 0.593], ["Hf", 0.0431, 0.5303, 0.6255], ["O", 0.7306, 0.4501, 0.9507], ["O", 0.2664, 0.9633, 0.9537], ["Hf", 0.711, 0.2366, 0.602], ["O", 0.6314, 0.1211, 0.9887], ["O", 0.6996, 0.6728, 0.6763], ["Hf", 0.9367, 0.7479, 0.7852], ["Hf", 0.6529, 0.152, 0.9227], ["O", 0.0131, 0.3888, 0.677], ["Hf", 0.8649, 0.0296, 0.6557], ["O", 0.5994, 0.8305, 0.6128], ["O", 0.4111, 0.5989, 0.9218], ["O", 0.8251, 0.2297, 0.7687], ["O", 0.4861, 0.0661, 0.491], ["O", 0.3583, 0.4165, 0.6066], ["O", 0.2124, 0.9123, 0.5601], ["Hf", 0.5824, 0.7512, 0.5504], ["Mg", 0.4324, 0.0316, 0.7068], ["O", 0.8501, 0.3727, 0.4803], ["Hf", 0.714, 0.597, 0.7369], ["O", 0.3663, 0.8047, 0.8734], ["O", 0.5437, 0.6382, 0.7338], ["O", 0.6321, 0.8016, 0.8698], ["Hf", 0.0744, 0.232, 0.6386], ["O", 0.5507, 0.8871, 0.696], ["O", 0.1901, 0.9519, 0.8177], ["O", 0.3721, 0.176, 0.7343], ["O", 0.9553, 0.0341, 0.5141], ["O", 0.6128, 0.652, 0.4861], ["O", 0.4201, 0.4025, 0.8825], ["Hf", 0.2789, 0.7998, 0.9333], ["Hf", 0.3501, 0.2366, 0.6153], ["Mg", 0.2226, 0.7991, 0.7274], ["O", 0.9413, 0.5575, 0.9063], ["O", 0.4077, 0.1247, 0.5631], ["O", 0.0505, 0.1199, 0.7989], ["O", 0.278, 0.9632, 0.7301], ["O", 0.4501, 0.8831, 0.5556], ["O", 0.0023, 0.4988, 0.514], ["Hf", 0.2891, 0.7391, 0.5676], ["O", 0.3634, 0.8949, 0.4675], ["Hf", 0.084, 0.3043, 0.8234], ["O", 0.7244, 0.4141, 0.5876], ["Hf", 0.7536, 0.922, 0.8695], ["O", 0.1725, 0.7181, 0.9765], ["Hf", 0.5214, 0.2279, 0.5216], ["Mg", 0.0853, 0.0514, 0.5601], ["Hf", 0.5324, 0.4637, 0.9319], ["O", 0.9919, 0.149, 0.6913], ["O", 0.4457, 0.8012, 0.9589], ["O", 0.9613, 0.913, 0.7723], ["Hf", 0.8854, 0.4148, 0.554], ["Hf", 0.2653, 0.4974, 0.8952], ["O", 0.8383, 0.2368, 0.5587], ["O", 0.3779, 0.287, 0.4901], ["O", 0.6067, 0.5331, 0.8802], ["O", 0.448, 0.6305, 0.5536], ["Hf", 0.0542, 0.5351, 0.7279], ["O", 0.7016, 0.0567, 0.6322], ["O", 0.5368, 0.2944, 0.5879], ["O", 0.9154, 0.3674, 0.847], ["O", 0.187, 0.6155, 0.5955], ["Hf", 0.3225, 0.5615, 0.6463], ["O", 0.4497, 0.606, 0.8209]]}, "definitions": "The barrier for holes is the channel's valence edge less the insulator's, and that for electrons is the insulator's conduction edge less the channel's. By our own rule, the glass's valence edge passes over one filled level for every 20 anions, which in oxides usually puts it 0.2 to 0.7 eV under the highest, and with nitrogen can put it further. Its conduction edge passes over up to as many empty levels that are spread over fewer than ten atoms.", "run_times": ["r²SCAN and HSE06 on the channel's crystal in our DFT code (8 atoms): 44 s on 16 vCPUs (Intel Xeon).", "melt, quench and vibrations of the glass with PET-MAD, 6 runs (104 atoms): 1,799 to 2,653 s each on 4 vCPUs (AMD EPYC).", "r²SCAN relaxation of the glass in our DFT code, 6 runs (104 atoms): 200 to 712 s each on 16 vCPUs (AMD EPYC).", "levels of the glass in our DFT code, once with HSE06 and twice with dielectric-dependent PBE0, 6 runs (104 atoms): 451 to 629 s each on 16 vCPUs (AMD EPYC).", "melt and quench of the insulator on the channel with PET-MAD, 10 runs (226 atoms): 525 to 1,452 s each on 16 vCPUs (AMD EPYC, Intel Xeon).", "r²SCAN relaxation of the stack in our DFT code, 10 runs (226 atoms): 323 to 952 s each on 16 vCPUs (Intel Xeon)."]}